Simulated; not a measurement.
{"formula": "LaPI", "space_group": "C2/m", "property": "Bader charges", "method": {"name": "r²SCAN+rVV10, with Bader's analysis of the density", "program": "our DFT code", "known_error": "In our tests on over 100 crystals, our DFT code's and VASP's mean charges of an element differed by 0.01 e in the median, and by about 0.3 e at most, in perchlorates, where our DFT code's match a calculation with all the electrons."}, "notes": ["A Bader charge is not an oxidation state: in a salt it's usually smaller, and in an alloy it also counts how the atoms share the space.", "Our own script averages the atoms' charges, and gives any maximum of the density on a bond between two like atoms of a non-metal or metalloid to those atoms.", "The values leave out spin–orbit coupling.", "The remaining notes are on the crystal's structure and ground state.", "The gap in r²SCAN+rVV10 is typically 20 to 30% too narrow, by our tests."], "values": {"mean_charges_e": {"La": 1.78, "P": -1.1, "I": -0.68}, "mean_basin_volumes_Å3": {"La": 23.2, "P": 29.3, "I": 52.6}}, "structure": {"cell": {"a": 7.808, "b": 4.956, "c": 11.431, "beta": 107.02}, "sites": [["La", "4i", 0.1678, 0, 0.3299], ["P", "4i", 0.4409, 0, 0.5761], ["I", "4i", 0.2574, 0, 0.8507]], "relaxed_in": "r²SCAN+rVV10", "starting_structure": "a calculated one from the Alexandria database"}, "ground_state": {"method": "r²SCAN+rVV10", "program": "our DFT code", "energy_above_hull_meV_per_atom": 70, "magnetic_order": "none"}, "run_times": {"this_property": ["Our DFT code, r²SCAN+rVV10 single point with Bader charges (6 atoms, 192 k-points): 40 s on 4 vCPUs (Intel Xeon)."]}}